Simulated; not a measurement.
{"formula": "Ba2WO5", "space_group": "Pnma", "property": "core-level binding energy in X-ray photoemission", "of": {"line": "W 4f7/2"}, "method": {"name": "HSE06 without the valence electrons' spin–orbit coupling, with a core electron taken out of one atom in a supercell of 64 atoms, and the valence electrons relaxed (ΔSCF)", "program": "dft", "known_error": "In our tests without moments, this calculation in HSE06 put 15 measured lines of elements past Ti too low by 0.4 to 2.8 eV, so only differences between one element's crystals should be set against measurements."}, "notes": ["The hole leaves the supercell charged. The DFT code adds 0.48 eV for its periodic images, with the electrons' permittivity of 4.1 to 4.4 that it gives in r²SCAN.", "Counted from the valence band's top, an energy tells as much of that top as of the atom's charge, and a spectrum that is counted from the Fermi level would lie higher.", "The energies are the calculation's own, with no measured line to set their scale. In the supercell, the DFT code's search for a lower state of the electrons was off. Satellites, vibrations and surfaces are left out.", "The remaining notes are on the crystal's structure and ground state.", "In a wide-gap oxide of Ti, V, Nb, Ta, Mo or W, the gap in r²SCAN is typically 0 to 15% below the measured edge of absorption, by our tests."], "values": {"binding_energy_from_the_valence_band_top_eV": 32.45, "counted_from": "the valence band's top"}, "structure": {"cell": {"a": 7.422, "b": 5.736, "c": 11.533}, "sites": [["Ba", "4c", 0.0218, 0.25, 0.2143], ["Ba", "4c", 0.3229, 0.25, 0.9158], ["W", "4c", 0.322, 0.25, 0.5657], ["O", "4a", 0, 0, 0], ["O", "4c", 0.2251, 0.25, 0.4092], ["O", "4c", 0.4734, 0.25, 0.6947], ["O", "8d", 0.1768, 0.0103, 0.6143]], "relaxed_in": "r²SCAN", "starting_structure": "a calculated one from the Materials Project"}, "ground_state": {"method": "r²SCAN", "program": "dft", "energy_above_hull_meV_per_atom": 0, "magnetic_order": "none"}, "notes_on_the_results": {"notes": ["The same calculation in plain r²SCAN gives 33.45 eV. Part of that difference is the core's own, and alike in all of the element's crystals."]}, "run_times": {"this_property": ["HSE06 single point (32 atoms, 8 k-points): 58 s on 16 vCPUs (AMD EPYC).", "r²SCAN DFPT permittivity and Born charges with their ground state (32 atoms, 16 k-points, 72-point k-mesh for the field's response in a reduced basis): 10 min on 16 vCPUs (Intel Xeon).", "pydefect, image-charge correction: 3 s on 4 vCPUs (AMD EPYC).", "HSE06 ΔSCF core-level binding energy from a ground state and a spin-polarised core-hole run (64 atoms, 4 k-points): 11 min on 16 vCPUs (AMD EPYC).", "r²SCAN single point (32 atoms, 8 k-points): 8 s on 4 vCPUs (AMD EPYC).", "r²SCAN ΔSCF core-level binding energy from a ground state and a spin-polarised core-hole run (64 atoms, 4 k-points): 28 s on 16 vCPUs (AMD EPYC).", "Together these used 6.2 vCPU-hours."]}}